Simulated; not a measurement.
{"formula": "Ta2O3(TeO3)2", "space_group": "P2_1/c", "property": "point defect", "of": {"defect": "F on O's site", "site": ["O", "4e", 0.2845, 0.065, 0.9104]}, "method": {"name": "r²SCAN supercell at one k-point, searched from several starting structures in PBEsol, corrected for its size, and set against HSE06's band edges", "program": "VASP 6.6.1, with our DFT code for the band edges and the permittivity, and pydefect 0.10.1 for the correction"}, "notes": ["The remaining notes are on the crystal's structure and ground state.", "In a wide-gap oxide of Ti, V, Nb, Ta, Mo or W, the gap in r²SCAN is typically 0 to 15% below the measured edge of absorption, by our tests."], "caution": "Some of these results are doubtful; see the notes after them.", "values": {"host_band_gap_eV": 4.67, "stable_charges": [1, 0, -1], "further_charges_may_be_stable": true, "transition_levels": [{"charges": "+1/0", "above_valence_band_eV": 3.4, "below_conduction_band_eV": 1.28, "kind": "electron localised at the defect"}, {"charges": "0/-1", "above_valence_band_eV": null, "below_conduction_band_eV": null}], "formation_energy_with_fermi_level_at_valence_band_top_eV": {"+1": -2.33, "0": 1.07, "-1": 4.98}, "formation_energy_with_fermi_level_in_mid_gap_eV": 0.01, "growth_for_these_energies": {"favours_the_defect": "most", "chemical_potentials_from_elements_at_0_K_eV": {"F": -2.99, "O": -1.6}, "in_equilibrium_with": ["elemental Te", "solid Ta₂Te₄O₁₃ (structure by analogy)", "solid TaO₂F from our own calculations"]}, "unpaired_electrons": {"+1": 0, "0": 1, "-1": 0}, "capture_of_a_carrier": {"charge_before": 0, "captures": "hole", "zero_phonon_line_eV": 3.4, "relaxation_energy_eV": 1.64, "mean_phonon_energy_meV": 47, "huang_rhys_factor": null, "classical_barrier_to_nonradiative_capture_eV": 0.47, "emission_peak_if_radiative_eV": 1.76, "emission_width_at_300_K_eV": 0.77}}, "structure": {"cell": {"a": 7.155, "b": 7.557, "c": 14.731, "beta": 102.78}, "sites": [["Ta", "4e", 0.0538, 0.2011, 0.9329], ["Ta", "4e", 0.3671, 0.0042, 0.5986], ["Te", "4e", 0.1292, 0.6367, 0.8162], ["Te", "4e", 0.461, 0.064, 0.8338], ["O", "2a", 0, 0, 0], ["O", "2d", 0.5, 0, 0.5], ["O", "4e", 0.0946, 0.5923, 0.6886], ["O", "4e", 0.1142, 0.0977, 0.3531], ["O", "4e", 0.1751, 0.6705, 0.0526], ["O", "4e", 0.2076, 0.196, 0.5439], ["O", "4e", 0.2771, 0.0487, 0.7202], ["O", "4e", 0.2845, 0.065, 0.9104], ["O", "4e", 0.3986, 0.657, 0.8327], ["O", "4e", 0.4803, 0.1914, 0.3284]], "relaxed_in": "r²SCAN", "starting_structure": "a measured one from the Crystallography Open Database"}, "ground_state": {"method": "r²SCAN", "program": "our DFT code", "energy_above_hull_meV_per_atom": 0, "magnetic_order": "none"}, "notes_on_the_results": {"notes": ["Charges from +1 to −3 were calculated, in a supercell of 104 atoms whose images lie 10.4 Å apart. There, at one mean-value k-point, away from Γ, VASP relaxed 22 defect structures with PBEsol, and then, with r²SCAN, the best at each charge that the defect held. A relaxation stops, often at its first step in the second functional, once it is predicted to gain under 4 meV more in the first or 8 meV in the second, and that gain is counted. One that runs out of steps may have up to 50 meV left. The size correction (after Kumagai and Oba) uses a static permittivity of 20 to 27 by axis. Of three sites it is on the one that is lowest at a charge of +1, by 0.02 and 0.20 eV in PBEsol. Its other charges were started only there, and on another site its levels may differ. Of the ten sites that O has, only three were calculated.", "Aligned by the mean electrostatic potential, HSE06's valence-band top lies 0.61 eV below r²SCAN's, and its conduction-band bottom 0.32 eV above r²SCAN's, whose gap is 3.74 eV with the supercell's settings. These values leave out spin–orbit coupling, which narrows the ground state's gap by 0.10 eV. Unless it is said below, a deep level stays put while those edges move, so its depth changes by that edge's shift.", "At the level (+1/0) the electron is localised on a single Te (one with 1 F and 3 O neighbours). Its energy is taken from the orbital that it fills, in the distorted cell with that orbital empty, since r²SCAN would spread it out, and moves with the conduction-band bottom from r²SCAN to HSE06. The level (0/−1) isn't settled, since if the localised electron comes out too deep, it comes out too near the conduction band. The crossing (+1/−1) doesn't depend on that, and lies 3.65 eV above the valence-band top.", "At a charge of +1, it has 1 Te at 2.12 Å and 1 Ta at 2.23 Å, where O had 1 Te at 1.87 Å and 1 Ta at 2.03 Å. At a charge of −1, it has 1 Ta at 2.18 Å, 1 Te at 2.32 Å and 1 O at 2.43 Å, where O had 1 Te at 1.87 Å and 1 Ta at 2.03 Å, and lies 1.4 Å off the site. At a charge of −3, it has 1 Ta at 1.97 Å, where O had 1 Te at 1.87 Å and 1 Ta at 2.03 Å (of which 1 Te is now 2.64 Å away), and lies 0.3 Å off the site. At a charge of 0 the defect has the localised electron. 56% of its orbital is on one Te, with 9% on one O and 8% on one F nearby. The Te's 3 bonds to O, of 1.83 to 2.19 Å, lengthen by between 0.02 and 0.70 Å, and its bond to F, of 2.12 Å, lengthens by 0.34 Å. The Te moves 0.29 Å relative to those neighbours. A bond breaks between one O and one Te, which part from 2.19 to 2.89 Å.", "At a charge of 0 the defect can capture a hole from the valence-band top, which frees 3.40 eV. The atoms then move, by 7.5 amu^½ Å in mass-weighted distance, and give 1.64 eV to phonons, so the emission peaks at 1.76 eV. Of that relaxation, 0.29 eV is the correction for the cell's size, mostly for the ions' polarisation beyond it. The motion and its forces are only those within the cell. By the forces that set off that motion, the phonons' mean energy is 47 meV, and so the Huang–Rhys factor is 35. That makes the band 0.66 eV wide at half its height in the cold, and 0.77 eV at 300 K. The two states' parabolas cross 0.47 eV up, which is the classical barrier to capture without light. Any error in HSE06's gap passes into these energies. Stiff modes rule the phonons' mean energy, and far softer ones the atoms' motion, so that Huang–Rhys factor can't be trusted. The hole is taken from its band's edge, though by this method it first traps itself in this crystal, by 0.71 eV, which would lower the zero-phonon line by as much. In our tests in GaN, this method's emission peaks were 0.15 to 0.9 eV too low.", "At a charge of −3, but for the move of the conduction-band bottom to HSE06's, electrons are bound hardly more deeply than in the perfect crystal, if at all, and may lie on the host. So that charge isn't counted. By this method an electron also traps itself in the perfect crystal, by 0.43 eV, so no more than the rest of its depth binds it to the defect. Whether a charge more negative than −1 is stable isn't known, since that turns on an energy that this method can't give.", "These numbers aren't settled, and are only for information. With the Fermi level at the valence-band top, the formation energy came out at 9.28 eV at a charge of −2 and 12.97 eV at −3. Counted from the valence-band top, the runs put the level (0/−1) at 3.91 eV and the level (−1/−3) at 4.00 eV.", "F₂ and O₂ are taken as no richer than at 1000 K and 1 bar, and all else is at 0 K. With the Fermi level less than 2.33 eV above the valence-band top its energy is below zero, so it would form until it had pushed the Fermi level back.", "The charge 0 is stable by only 0.26 eV, which is within this method's error, so it may not be stable at all. Only the nearest neighbours are listed, so longer bonds may be left out. In such a compound of Ta, HSE06's gap may be too wide as well as too narrow, and the levels' depths err with it. The edges' error also passes into the formation energies of charged states, and of those with a shallow or localised carrier."], "on_the_method": {"known_error": "Twenty donors' levels were 0.15 eV from measured ones on average, but the seven deeper than 0.1 eV were 0.4 off and the worst 1.4; formation energies were 0.5 eV off for Schottky and Frenkel pairs, nearly all in halides, and a like calculation of neutral oxygen vacancies was 0.8 eV off."}}, "run_times": {"this_property": ["Our DFT code, r²SCAN single point (52 atoms, 18 k-points): 15 s on 16 vCPUs (Intel Xeon).", "Our DFT code, HSE06 single point with band energies (52 atoms, 8 k-points, bands at 2 k-points): 2.1 min on 32 vCPUs (AMD EPYC).", "Our DFT code, r²SCAN single point with band energies (52 atoms, 24 k-points, bands at 4 k-points): 11 s on 16 vCPUs (AMD EPYC).", "Our DFT code, r²SCAN DFPT Γ-point phonons, permittivity and Born charges with their ground state (52 atoms, 18 k-points, further k-points of its own for the field's response): 2.8 min on 16 vCPUs (AMD EPYC).", "pydefect, finite-size charge corrections, 27 runs: 1 to 3 s each on 4 vCPUs (AMD EPYC), summing to 52 s.", "Its runs, timed or not, include those on the perfect crystal, and any on an element, but not those behind its hull of competing phases."]}}